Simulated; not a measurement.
{"formula": "LiMgPtSb", "space_group": "F-43m", "property": "plasma frequency and Fermi velocity", "method": {"name": "r²SCAN", "program": "The DFT code and BoltzTraP2 26.3.1", "known_error": "In our tests on 28 metals, its plasma frequencies missed the measured ones by 13% in the median and were mostly too high, most of all in the magnets Fe and FeSn, at 1.7 and 2.6 times the measured."}, "notes": ["BoltzTraP2 interpolated the bands from 256 irreducible k-points. The sums over the Fermi surface are at 300 K, without spin–orbit coupling. The plasma frequency is Drude's, unscreened. All electrons are taken to have one mean free path λ, which isn't calculated. Correlations that make electrons heavier are left out."], "values": {"plasma_frequency_eV": 2.56, "rms_fermi_velocity_1e5_m_per_s": 6.94, "resistivity_times_mean_free_path_1e-16_ohm_m2": 56.5}, "structure": {"cell": {"a": 6.481}, "sites": [["Li", "4a", 0, 0, 0], ["Mg", "4c", 0.25, 0.25, 0.25], ["Pt", "4b", 0.5, 0.5, 0.5], ["Sb", "4d", 0.75, 0.75, 0.75]], "relaxed_in": "r²SCAN", "starting_structure": "a calculated one from the Materials Project"}, "ground_state": {"method": "r²SCAN", "program": "dft", "energy_above_hull_meV_per_atom": 132, "magnetic_order": "none"}, "notes_on_the_results": {"notes": ["On their own k-mesh, these sums have 0.089 states per eV and atom at the Fermi level."]}, "run_times": {"this_property": ["r²SCAN single point with band energies, 5 runs (4 atoms, 9×9×9 k-mesh): from 6 s (bands at 47 k-points) to 17 s (bands at 320 k-points) on 4 vCPUs (AMD EPYC), summing to 52 s.", "BoltzTraP2, band interpolation and Boltzmann transport, 3 runs (4 atoms, 3 bands): from 9 s (104 irreducible k-points) to 10 s (256 irreducible k-points) on 4 vCPUs (Intel Xeon), summing to 29 s.", "Together these used 5.4 vCPU-minutes."]}}